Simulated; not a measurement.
{"material": "Al0.67Sc0.33N with Ga on 16.7% of the cation sites, as a (0001) film at +2% biaxial strain", "series": ["Al0.67Sc0.33N with 8 X on cation sites, in a cell of 48 formula units, as a film at +2% strain: the element X changes", "Al0.67Sc0.33N with n Ga on cation sites, in a cell of 48 formula units, as a film at +2% strain: the number n changes", "Al0.67Sc0.33N with 8 Ga on cation sites, in a cell of 48 formula units, as a film: the strain changes"], "method": "Plane-wave PAW DFT in our DFT code, with static nuclei, in a neutral periodic cell of 48 formula units, Al24Sc16Ga8N48. Structures were searched with the learned potential PET-MAD, which also proposed the steps, and relaxed on r²SCAN+rVV10's forces at the k-point (¼, ¼, ¼). Values in r²SCAN, PBEsol and LDA are each relaxed again in that functional, on its own lattice, and HSE06's are single points on the r²SCAN+rVV10 structures. Energies, gaps and charges are taken on four k-points that include Γ, after a search for lower electronic states, which also tries spin in the main method, and in the others if the gap is narrow. A gap is between the last filled and the first empty level there, a defect's included. The smooth cutoff is centred at 570 eV, or 510 eV in HSE06. The film is a bulk cell with no surfaces, whose plane is held at this strain from the same composition's stress-free wurtzite phase (positive is tensile). Its height is free. The cations are in one fixed quasi-random arrangement. Coordinations are Hoppe's effective ones, with their weighted bond lengths. The dopants' and vacancies' sites aren't searched again in the reversed state, so it can differ in energy. Uniform reversal is a climbing elastic band on which the columns of atoms along c are held in step. The atoms are otherwise free. A barrier is its top over the starting state. That top wasn't tested for a second unstable direction, so a lower way may lie beside it. The polarisation is half the charge that a reversal moves along c, by Berry phases. Those phases, and the images' and the reversed state's energies, are at (¼, ¼, ¼). The steepest slope is the field along c at which the band's own path would run downhill throughout. Nothing is relaxed in a field, so it only estimates the intrinsic coercive field. Real films switch by nuclei and moving walls, at lower fields. The free path holds no atoms, and its barrier depends on the cell's size. It was searched with PET-MAD, on which its way between the saddles rests. The other methods have only the saddle that is highest in the main one.", "known_errors": ["The checks against measurements give mean differences, for r²SCAN+rVV10 unless another method is named. Our marks were set beforehand. A value's is in brackets, and changes between compositions or stresses have to be within 50% of their size, with 80% going the right way.", "The polarisation, against the remanent one of AlScN, AlBN, AlYN, AlGdN, GaScN and ZnMgO films: 7% off on 15 values (mark 10%); the changes are 37% off; 6 of 6 go the right way. This met our marks.", "The steepest slope of a uniform reversal's energy against its polarisation, in stress-free cells, against alloy films' coercive fields: 4.0 times as large on 9 values (mark 50%). This missed our marks. In clamped AlScN it's 6 times. Films switch by nuclei and moving walls.", "That slope's relative changes, against those of coercive fields: the changes are 39% off; 12 of 14 go the right way. This met our marks.", "Barriers have no measured values. Other dopants weren't checked, nor the effects of vacancies.", "VASP's r²SCAN+rVV10 differs by 1% on 6 barriers (of 228 meV per formula unit on average).", "In undoped crystals, on 24 barriers (of 409 meV per formula unit on average), the differences from the RPA are 3% for r²SCAN+rVV10, 4% for r²SCAN, 8% for PBEsol, 4% for LDA and 2% for HSE06.", "The free path is searched twice, the second time harder, and the lower sound one is kept. ", "Our DFT code warns that the Berry phases' mesh is coarse, but 2×2×4 k-points changed 7 polarisations by 0.2% at most.", "Another quasi-random arrangement of the dopants changed 12 uniform barriers by 4% on average, and 19 meV per formula unit at most."], "starting_state": {"r²SCAN+rVV10": {"a_A": 3.335, "c_A": 4.918, "c_over_a": 1.475, "mean_u": 0.4047, "least_and_most_buckling_of_a_column_A": [0.28, 0.58], "volume_per_cation_site_A3": 23.69, "by_element": {"Al": {"coordination": 4.0, "bond_A": 1.918, "bader_charge_e": 2.49}, "Sc": {"coordination": 4.0, "bond_A": 2.096, "bader_charge_e": 1.9}, "Ga": {"coordination": 4.0, "bond_A": 1.978, "bader_charge_e": 1.63}, "N": {"coordination": 3.8, "bond_A": 1.971, "bader_charge_e": -2.15}}, "mean_stress_in_the_plane_GPa": 5.4}, "gap_eV": {"r²SCAN+rVV10": 3.22, "HSE06": 4.08}}, "uniform_reversal": {"by the layered hexagonal structure": {"motion": "Each buckled layer flattens, and buckles the other way.", "barrier_meV_per_formula_unit": {"r²SCAN+rVV10": 152.8, "r²SCAN": 163.9, "PBEsol": 121.4, "LDA": 114.8, "HSE06": 155.4}, "polarisation_uC_per_cm2": {"r²SCAN+rVV10": 98.8, "r²SCAN": 100.1, "PBEsol": 96.7, "LDA": 96.2}, "steepest_slope_as_a_field_there_and_back_MV_per_cm": {"r²SCAN+rVV10": [16.4, 16.3], "r²SCAN": [17.2, 17.1], "PBEsol": [13.6, 13.5], "LDA": [13.5, 13.2]}, "reversed_state's_energy_meV_per_formula_unit": {"r²SCAN+rVV10": 2.7, "r²SCAN": 2.6, "PBEsol": 2.7, "LDA": 2.9}, "r²SCAN+rVV10": {"anions'_mean_travel_against_the_cations_A": 0.94, "effective_charge_of_an_anion_over_that_travel_e": -3.11, "images": {"charge_switched_uC_per_cm2": [0.0, 7.4, 17.6, 31.0, 48.8, 71.6, 99.2, 126.5, 149.0, 166.7, 180.0, 190.2, 197.5], "energy_meV_per_formula_unit": [0.0, 7.3, 29.3, 61.9, 100.3, 136.0, 152.4, 136.5, 101.7, 63.7, 31.5, 9.8, 2.7], "largest_force_left_eV_per_A": 0.02}}, "top": {"r²SCAN+rVV10": {"a_A": 3.335, "c_A": 4.473, "c_over_a": 1.341, "mean_u": 0.5007, "least_and_most_buckling_of_a_column_A": [-0.01, 0.0], "volume_per_cation_site_A3": 21.54, "by_element": {"Al": {"coordination": 3.8, "bond_A": 1.906, "bader_charge_e": 2.51}, "Sc": {"coordination": 4.6, "bond_A": 2.079, "bader_charge_e": 1.87}, "Ga": {"coordination": 3.8, "bond_A": 1.942, "bader_charge_e": 1.69}, "N": {"coordination": 3.9, "bond_A": 1.962, "bader_charge_e": -2.16}}, "mean_stress_in_the_plane_GPa": -13.0}, "gap_eV": {"r²SCAN+rVV10": 1.92, "HSE06": 2.72}}}}, "lowest_free_path_found": {"search": "PET-MAD relaxed 10 paths, towards 1 reversed state. The one that was kept, by its r²SCAN+rVV10 top, began as the route by the layered hexagonal structure, taken by single columns. It has 15 high summits in PET-MAD, of which r²SCAN+rVV10 refined 1.", "barrier_meV_per_formula_unit": {"r²SCAN+rVV10": 62.4, "r²SCAN": 61.3, "PBEsol": 57.8, "LDA": 58.5, "HSE06": 59.9}, "r²SCAN+rVV10": {"barrier_eV_per_cell": 3.0, "barrier_over_the_lowest_uniform_one": 0.41, "columns_at_the_top": {"under a fifth of the way": 7, "on their way": 2, "over four fifths of the way": 15}}, "top": {"r²SCAN+rVV10": {"a_A": 3.335, "c_A": 4.907, "c_over_a": 1.471, "mean_u": 0.5294, "least_and_most_buckling_of_a_column_A": [-0.58, 0.57], "volume_per_cation_site_A3": 23.63, "by_element": {"Al": {"coordination": 3.9, "bond_A": 1.91, "bader_charge_e": 2.49}, "Sc": {"coordination": 4.1, "bond_A": 2.095, "bader_charge_e": 1.9}, "Ga": {"coordination": 4.0, "bond_A": 1.967, "bader_charge_e": 1.64}, "N": {"coordination": 3.8, "bond_A": 1.962, "bader_charge_e": -2.15}}, "mean_stress_in_the_plane_GPa": 2.8}, "gap_eV": {"r²SCAN+rVV10": 2.89, "HSE06": 3.75}}}, "changes": {"from": "Al0.67Sc0.33N with Ga on 16.7% of the cation sites, as a (0001) film at 0% biaxial strain", "the barrier to uniform reversal by the layered hexagonal structure, in meV per formula unit": {"r²SCAN+rVV10": -113.7, "r²SCAN": -112.9, "PBEsol": -109.1, "LDA": -111.7, "HSE06": -112.7, "methods_agree_on_the_sign": "yes"}, "the barrier on the lowest free path found, in meV per formula unit": {"r²SCAN+rVV10": -10.1, "r²SCAN": -8.8, "PBEsol": -10.7, "LDA": -12.2, "HSE06": -9.2, "methods_agree_on_the_sign": "yes"}, "the polarisation that reverses by the layered hexagonal structure, in μC/cm²": {"r²SCAN+rVV10": -13.9, "r²SCAN": -13.2, "PBEsol": -15.1, "LDA": -16.3, "methods_agree_on_the_sign": "yes"}}, "r²SCAN+rVV10_structure_at_the_top_by_the_layered_hexagonal_structure": {"cell_A": [[10.005, 0.0, 0.0], [0.0, 11.553, 0.0], [0.0, 0.0, 8.946]], "fractional_positions": {"Al": "0.9997 0.0128 0.9734; 0.1620 0.2482 0.9772; 0.9978 0.1619 0.2279; 0.9953 0.0066 0.4776; 0.9933 0.1687 0.7239; 0.1608 0.9260 0.2281; 0.9902 0.4985 0.4772; 0.9951 0.6693 0.7223; 0.1596 0.9226 0.7226; 0.3320 0.1650 0.2259; 0.5008 0.4084 0.2340; 0.5057 0.2469 0.4755; 0.3350 0.4969 0.9773; 0.5026 0.7431 0.9732; 0.5045 0.9185 0.2275; 0.5083 0.7503 0.4798; 0.5072 0.9149 0.7245; 0.8345 0.2466 0.9778; 0.6685 0.1619 0.2311; 0.8316 0.2472 0.4748; 0.6722 0.1628 0.7230; 0.8383 0.9247 0.2266; 0.6708 0.4977 0.4749; 0.8380 0.9228 0.7240", "Sc": "0.1642 0.4103 0.2269; 0.9986 0.4963 0.9690; 0.1642 0.7568 0.9745; 0.1573 0.7545 0.4755; 0.3338 0.9962 0.9766; 0.5031 0.2503 0.9822; 0.3373 0.9989 0.4747; 0.3285 0.1687 0.7252; 0.5093 0.4154 0.7251; 0.3374 0.6676 0.2265; 0.3334 0.4934 0.4783; 0.3352 0.6702 0.7259; 0.6698 0.9992 0.9757; 0.8290 0.4099 0.2287; 0.8322 0.7569 0.9724; 0.6692 0.6666 0.2300", "Ga": "0.1590 0.2476 0.4746; 0.1591 0.4149 0.7239; 0.9982 0.6742 0.2236; 0.6715 0.9993 0.4764; 0.8347 0.4120 0.7224; 0.6651 0.4984 0.9802; 0.8309 0.7542 0.4761; 0.6762 0.6698 0.7235", "N": "0.9988 0.0037 0.2284; 0.1634 0.2328 0.2210; 0.9931 0.1666 0.4777; 0.1489 0.4131 0.4722; 0.9991 0.0071 0.7232; 0.1491 0.2523 0.7318; 0.9974 0.1728 0.9749; 0.1776 0.4102 0.9802; 0.9957 0.5120 0.2270; 0.1602 0.7629 0.2263; 0.9865 0.6590 0.4878; 0.1532 0.9290 0.4748; 0.9966 0.5029 0.7206; 0.1543 0.7599 0.7238; 0.9988 0.6663 0.9595; 0.1524 0.9297 0.9765; 0.3364 0.9994 0.2276; 0.5011 0.2436 0.2322; 0.3350 0.1780 0.4740; 0.5135 0.4073 0.4785; 0.3348 0.9873 0.7243; 0.5132 0.2403 0.7252; 0.3230 0.1706 0.9775; 0.4984 0.4240 0.9802; 0.3435 0.4902 0.2306; 0.5029 0.7617 0.2296; 0.3430 0.6729 0.4778; 0.5136 0.9102 0.4791; 0.3254 0.4934 0.7256; 0.5139 0.7542 0.7240; 0.3419 0.6596 0.9760; 0.5025 0.9003 0.9738; 0.6681 0.9990 0.2266; 0.8338 0.2339 0.2318; 0.6679 0.1657 0.4740; 0.8327 0.4109 0.4744; 0.6706 0.0001 0.7263; 0.8310 0.2459 0.7212; 0.6784 0.1704 0.9803; 0.8226 0.4062 0.9777; 0.6545 0.4916 0.2410; 0.8413 0.7646 0.2245; 0.6674 0.6643 0.4747; 0.8385 0.9209 0.4780; 0.6811 0.5068 0.7146; 0.8372 0.7597 0.7248; 0.6600 0.6608 0.9794; 0.8485 0.9290 0.9735"}}, "run_times": ["one route's r²SCAN+rVV10 relaxations and elastic bands in our DFT code, with starts and steps from PET-MAD (96 atoms): 975 s on 8 vCPUs (Intel Xeon).", "a search for paths with PET-MAD, and its r²SCAN+rVV10 saddles in our DFT code, 2 runs (96 atoms): 2,343 to 4,734 s each on 16 vCPUs (AMD EPYC, Intel Xeon).", "r²SCAN+rVV10 single points in our DFT code, with a search for lower electronic states and Bader charges (96 atoms): 562 s on 8 vCPUs (Intel Xeon).", "the phases, bands and saddle relaxed again in r²SCAN, in our DFT code, with steps from PET-MAD (96 atoms): 702 s on 8 vCPUs (Intel Xeon).", "r²SCAN single points in our DFT code, with a search for lower electronic states (96 atoms): 556 s on 8 vCPUs (Intel Xeon).", "the phases, bands and saddle relaxed again in PBEsol, in our DFT code, with steps from PET-MAD (96 atoms): 386 s on 8 vCPUs (Intel Xeon).", "PBEsol single points in our DFT code, with a search for lower electronic states (96 atoms): 70 s on 8 vCPUs (Intel Xeon).", "the phases, bands and saddle relaxed again in LDA, in our DFT code, with steps from PET-MAD (96 atoms): 1,347 s on 8 vCPUs (Intel Xeon).", "LDA single points in our DFT code, with a search for lower electronic states (96 atoms): 192 s on 8 vCPUs (Intel Xeon).", "HSE06 single points in our DFT code, with a search for lower electronic states (96 atoms): 2,092 s on 16 vCPUs (Intel Xeon).", "r²SCAN+rVV10 single points in our DFT code, with a search for lower electronic states and Berry phases (96 atoms): 433 s on 8 vCPUs (AMD EPYC).", "r²SCAN single points in our DFT code, with a search for lower electronic states and Berry phases (96 atoms): 534 s on 8 vCPUs (AMD EPYC).", "PBEsol single points in our DFT code, with a search for lower electronic states and Berry phases (96 atoms): 226 s on 8 vCPUs (Intel Xeon).", "LDA single points in our DFT code, with a search for lower electronic states and Berry phases (96 atoms): 177 s on 8 vCPUs (Intel Xeon)."]}